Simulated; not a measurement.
{"formula": "Sr2CaF7", "space_group": "C2/m", "property": "magnetic ordering temperature, exchange couplings and magnons", "method": {"name": "r²SCAN fit to collinear orders' energies, with a classical Monte Carlo", "program": "The DFT code and UppASD 6.0.2", "known_error": "Our tests had too few crystals with such spins to give its error."}, "notes": ["These values belong to the calculated collinear order, which may well not be the real one, and another order would have others.", "The couplings are from the energies of collinear orders, with the relaxed crystal held. 13 runs were made, in cells of up to 40 atoms. The k-meshes have 30 to 60 points.", "The Curie–Weiss temperature is much rougher than an ordering temperature, and can have the wrong sign where couplings compete.", "A coupling's neighbours are the number of such pairs that an atom of its first site has, on average.", "With the same couplings, quantum spins S would have mean-field and Curie–Weiss temperatures (S + 1)/S times as large as these classical ones.", "An element's sites are numbered as they come in the structure.", "The remaining notes are on the crystal's structure and ground state.", "Where the moments lie on non-metals, the gap in r²SCAN can be far narrower than a hybrid functional's.", "r²SCAN can choose the wrong magnetic order, or give one to a crystal that really has none."], "caution": "Some of these results are doubtful; see the notes after them.", "values": {"curie_temperature_K": null, "mean_field_temperature_K": 52, "curie_weiss_temperature_K": 52, "model_keeps_the_order": true, "magnon_bandwidth_meV": 52, "mean_spins_with_what_they_induce_μB": {"F1": 1.0}, "chief_couplings": [{"pair": "F1–F1", "distance_Å": 4.02, "neighbours": 2, "J_meV": 6.32}, {"pair": "F1–F1", "distance_Å": 4.04, "neighbours": 4, "J_meV": 0.2}]}, "structure": {"cell": {"a": 7.019, "b": 4.021, "c": 9.998, "beta": 92.13}, "sites": [["Sr", "4i", 0.3182, 0, 0.6769], ["Ca", "2a", 0, 0, 0], ["F", "2c", 0, 0, 0.5], ["F", "4i", 0.0111, 0, 0.2298], ["F", "4i", 0.3297, 0, 0.927], ["F", "4i", 0.3533, 0, 0.4076]], "relaxed_in": "r²SCAN", "starting_structure": "a calculated one from the Alexandria database"}, "ground_state": {"method": "r²SCAN", "program": "dft", "energy_above_hull_meV_per_atom": 65, "magnetic_order": "ferromagnetic", "kind_of_order_is_decided_in_this_method": false}, "notes_on_the_results": {"notes": ["No d or f shell in it has a moment of over 0.25 μB, so the model takes the atoms with the largest moments for its spins. Such moments needn't act as rigid spins, so its temperatures may be far off.", "They are fitted to E = −Σ J e·e over pairs of unit vectors, so a positive J favours parallel spins. There are 5 couplings, out to 10.0 Å, which take in those of longer bonds. Of the couplings, 3 are too small to tell from none, and taken as none. The fit has no separate term for 2 bonds within that reach, the shortest at 6.98 Å, so their couplings are either missing or taken in by others. The fit misses the energies by 0.01 meV per spin, where those energies span 13 meV per spin.", "All of one atom's couplings add up to: F1 +13.4 meV.", "In the model this order is stable against every small turn, so no spiral, canting or other order lies lower.", "In a classical Monte Carlo (UppASD) it orders at 8.0 K, against 52 K in mean field. Its couplings of over a twentieth of the strongest join the spins only into chains. The Monte Carlo's figure then rests on what little holds the order together, and on the shape of the sample that was simulated, so it isn't given as a value. Whether and where the real crystal orders would also depend on quantum fluctuations and on the anisotropy, which is left out.", "The magnons are from linear spin-wave theory without anisotropy, and some spins twist almost freely, at least in one direction, so no stiffness is given for the long waves.", "The remaining notes are on the crystal's structure and ground state.", "The crystal's relaxation began in space group R-3m with 10 atoms in the primitive cell, and didn't keep that symmetry.", "The magnetic order is undecided, since the lowest states are too close to rank with confidence."]}, "run_times": {"this_property": ["r²SCAN single point, 13 runs (spin-polarised): from 10 s (20 atoms, 60 k-points) to 74 s (40 atoms, 36 k-points) on 16 vCPUs, summing to 6.0 min.", "UppASD, classical Heisenberg Monte Carlo temperature scan with the model's ground state and spin waves (2 spins and 6 couplings per cell, supercells of some thousands of spins): 23 s on 16 vCPUs (AMD EPYC).", "Together these used 1.7 vCPU-hours."]}}